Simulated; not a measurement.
{"formula": "BaAl2Te4", "space_group": "Cccm", "property": "electric field gradients and quadrupole couplings", "method": {"name": "r²SCAN+rVV10", "program": "dft", "known_error": "In our tests on 74 crystals, 83 quadrupole couplings of various elements lay typically 10% from the measured ones, and within 25% four times in five, though small ones can be far off."}, "notes": ["The gradients are for atoms at rest. Vzz is the tensor's principal value of largest size. A coupling is the size of eQVzz/h, for the isotope's tabulated quadrupole moment Q (Stone, IAEA, INDC(NDS)-0833, 2021). A site's number counts its element's sites in the structure's order.", "Spin–orbit coupling is left out, which can move the gradients at and beside Te. In our tests it moved some heavy elements' by next to nothing, and Bi's in Bi₂Se₃ by over half.", "The remaining notes are on the crystal's structure and ground state.", "The gap in r²SCAN+rVV10 is typically 20 to 30% too narrow, by our tests.", "With spin–orbit coupling a gap in r²SCAN+rVV10 is usually too narrow, so it needn't be nearer the real one than the gap without."], "values": {"sites": {"Ba": {"Vzz_1e21_V_per_m2": 4.25, "asymmetry": 0.3, "isotope": "137Ba", "quadrupole_coupling_size_MHz": 24.2, "highest_NQR_line_MHz": 12.3}, "Al": {"Vzz_1e21_V_per_m2": -0.32, "asymmetry": 0.32, "Vzz_axis": "at 38° to its shortest bond (to Te)", "isotope": "27Al", "quadrupole_coupling_size_MHz": 1.12, "highest_NQR_line_MHz": 0.33}, "Te1": {"Vzz_1e21_V_per_m2": -24.6, "asymmetry": 0.4}, "Te2": {"Vzz_1e21_V_per_m2": -24.7, "asymmetry": 0.43}}}, "structure": {"cell": {"a": 6.72, "b": 12.098, "c": 12.134}, "sites": [["Ba", "4a", 0, 0, 0.25], ["Al", "8l", 0.0006, 0.255, 0], ["Te", "8k", 0.25, 0.25, 0.1672], ["Te", "8l", 0.2432, 0.9173, 0]], "relaxed_in": "r²SCAN+rVV10", "starting_structure": "a calculated one from the Alexandria database"}, "ground_state": {"method": "r²SCAN+rVV10", "program": "dft", "energy_above_hull_meV_per_atom": 0, "magnetic_order": "none"}, "notes_on_the_results": {"notes": ["By Löwdin's projections, Al's p orbital along the axis of Vzz holds 0.58 electrons, and the two across it 0.62 each on average. These counts move charge from anions to cations, so they compare only between sites with like neighbours, and to about 0.03 electron. In our tests an imbalance of under 0.2 electron followed the gradient poorly."]}, "run_times": {"this_property": ["r²SCAN+rVV10 single point with electric field gradients (14 atoms, 108 k-points): 13 s on 16 vCPUs (AMD EPYC).", "r²SCAN+rVV10 single point (14 atoms, 108 k-points): 18 s on 16 vCPUs (AMD EPYC).", "Together these used 8.3 vCPU-minutes."]}}